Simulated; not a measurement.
{"material": "amorphous SiO₂/largely crystalline HfO₂ with an oxide layer of 75% Mg and 25% Sc", "family": "dipole layers between amorphous silica and largely crystalline hafnia", "design": {"dopant": "Mg", "codopant": "Sc", "share": 25}, "added_cations_1e14_per_cm2": {"Mg": 5.44, "Sc": 1.81}, "method": "Learned potentials made this structure. NEP89 quenched the two films, and PET-MAD relaxed them, and then, with every mass set to 25 u, melted the middle of the stack at 5000 K, held it at 3200 K for 4.5 ps, cooled it to 1400 K in 9 ps and then to 100 K, and relaxed it. r²SCAN at 500 eV (PAW, Γ point, dipole correction) then relaxed it for up to 12 steps, towards 0.12 eV/Å. Atoms tagged 0 stayed where the potentials put them, and those tagged 2 moved as one body. The undoped stacks' and crystalline oxides' values were calculated beforehand in the DFT code, with the same PAW files. A threshold shift is the vacuum step of a blank, which is the same stack with a layer of HfO₂, less this stack's.", "check_against_measurements": "This method missed its check: for six elements, differences between mean shifts were 0.32 V off, where 0.25 was allowed and predicting no change gives 0.44. That supports a large change's direction, and not its size. The other quantities are unchecked. Measured with Sc alone, in other stacks: −0.05 V for a whole film of its oxide, with fixed charge taken out (Adachi et al., ECS Transactions 11(4), 157, 2007).", "limits": "There is no silicon channel, gate metal or fixed charge, and the layer was put at the interface by hand. The potentials have no explicit long-range electrostatics. PET-MAD's energies favour large dipoles more than r²SCAN's do, so it probably exaggerates differences between layers. The slab's free faces can set its gap. The melt's height is fixed by an assumed volume for each oxide, which the added thickness mostly repeats.", "note": "This is one small glass. Its step scatters from glass to glass by 0.6 to 1.2 V, depending on the layer, so only the mean of many is a prediction. A state's shares are as the DFT code divides it among the atoms, and another division would give other shares.", "zero_of_the_shifts": "The blank only adds HfO₂ to HfO₂, which should shift nothing, yet its vacuum step lies 0.26 ± 0.05 V from that of the stack with no layer, for an unknown cause. So the zero of these shifts is unsure by about that much, and those from the blank were mostly more negative than the measured ones.", "threshold_shift_of_all_cells_V": {"mean": -0.385, "standard_error": 0.079, "cells": 128, "mean_from_the_stack_with_no_layer": -0.121}, "r2SCAN": {"vacuum_step_hafnia_less_silica_eV": -2.019, "slab_gap_eV": 3.918, "highest_filled_state_shares": {"O": 0.95, "Si": 0.04, "Hf": 0.0, "Sc": 0.0, "Mg": 0.01}, "lowest_empty_state_shares": {"O": 0.39, "Si": 0.0, "Hf": 0.6, "Sc": 0.0, "Mg": 0.0}, "threshold_shift_V": 0.558, "largest_force_left_eV_per_angstrom": 0.109, "dopants": {"Mg": {"effective_coordination_number": 4.14, "oxygen_bond_angstrom": 2.015, "share_of_its_oxygens_on_Si": 0.62, "share_of_its_oxygens_on_Hf": 0.5}, "Sc": {"effective_coordination_number": 5.31, "oxygen_bond_angstrom": 2.099, "share_of_its_oxygens_on_Si": 0.58, "share_of_its_oxygens_on_Hf": 0.67}}, "Si_O_Si_bridges": 39, "oxygens_on_one_Si": 18, "O_O_bonds": 0}, "structure_from_the_learned_potentials": {"cell_angstrom": [10.5, 10.5, 28.0], "elements": "O Si O O O O O O O O O O O Si Si Si O O Si Si O O O O Si Si O Si Si O Si O Si O O O O Si O Si Si O O O Si O O O O O Si O O O O O O O Si O Si O Si O O Si Si Si Si O O O Hf O O Hf Hf O O O O O O O O O O O O Hf O O O Hf O Hf O O O O O O Hf O Hf O O Hf Hf Hf O O Hf O O O Hf Hf O O O O Hf O Hf Hf O Hf O Hf O Hf O O Hf Hf O O O Hf O O O Hf Sc Mg Mg Mg Sc Mg O O O O Mg O O O O O Mg", "tags": "01100111000100001100110111110001100100111000001010010110000111100011001111121122222111212221111211212221112211212222112211212122112221122211121211111111111111111", "positions_angstrom": [[9.02, 7.674, 5.974], [1.586, 1.282, 14.953], [3.35, 7.056, 10.606], [6.569, 7.898, 8.584], [5.704, 0.952, 7.625], [4.192, 2.226, 15.257], [7.97, 4.871, 14.678], [2.681, 1.897, 9.349], [7.184, 9.766, 6.036], [5.627, 4.313, 5.408], [6.888, 3.154, 7.292], [0.743, 4.255, 12.288], [9.786, 10.264, 5.933], [10.114, 6.482, 6.312], [3.222, 9.884, 6.254], [6.782, 3.162, 5.664], [0.452, 4.418, 14.975], [4.77, 6.518, 12.92], [4.653, 4.762, 6.673], [9.652, 3.538, 5.948], [5.747, 6.219, 10.386], [1.08, 6.208, 10.478], [3.261, 10.345, 7.806], [5.218, 2.72, 9.659], [7.399, 3.435, 14.198], [2.463, 6.104, 9.597], [1.98, 9.905, 10.087], [1.402, 4.103, 13.777], [9.175, 4.836, 8.57], [6.327, 1.685, 5.174], [5.993, 0.391, 6.101], [7.078, 10.185, 10.053], [4.833, 7.199, 11.334], [0.166, 2.249, 5.807], [3.303, 5.57, 6.249], [9.414, 6.112, 11.958], [5.41, 5.811, 7.639], [2.508, 6.942, 6.666], [5.132, 8.706, 11.571], [7.884, 8.736, 14.401], [7.678, 8.941, 9.289], [2.224, 7.022, 8.258], [3.272, 8.268, 6.173], [9.987, 6.098, 7.904], [8.67, 9.215, 6.464], [1.891, 0.118, 5.632], [8.536, 7.993, 10.341], [4.352, 3.371, 7.51], [9.34, 9.527, 14.495], [10.084, 5.055, 5.501], [0.534, 0.724, 6.336], [9.821, 4.372, 9.988], [1.067, 7.062, 5.954], [5.185, 1.149, 12.955], [5.989, 3.958, 13.524], [8.748, 9.251, 8.086], [8.274, 3.358, 5.092], [9.363, 3.619, 7.531], [5.638, 2.512, 8.098], [3.519, 3.194, 11.537], [9.098, 7.716, 11.8], [7.043, 2.308, 15.398], [0.007, 5.185, 11.202], [4.597, 10.316, 5.534], [0.81, 0.624, 7.965], [6.348, 6.304, 8.839], [3.577, 3.092, 9.942], [3.336, 6.568, 13.852], [2.168, 0.381, 8.855], [7.698, 5.417, 8.834], [1.748, 10.404, 14.196], [3.024, 4.606, 9.43], [0.187, 7.78, 17.328], [0.226, 0.943, 18.591], [7.173, 0.875, 19.049], [1.975, 0.794, 22.475], [1.915, 10.256, 18.749], [9.638, 6.054, 17.419], [3.724, 7.193, 22.907], [3.724, 10.0, 22.848], [7.222, 10.002, 22.855], [7.225, 1.944, 22.906], [3.724, 4.751, 22.853], [5.511, 3.547, 17.317], [7.229, 3.56, 19.279], [1.719, 6.625, 18.024], [8.964, 4.797, 20.899], [1.94, 9.026, 17.116], [8.973, 7.519, 21.091], [8.973, 0.797, 22.478], [5.472, 10.045, 20.894], [10.467, 8.506, 12.15], [2.837, 4.974, 13.778], [5.444, 10.077, 18.724], [0.233, 8.903, 19.229], [1.974, 6.045, 22.48], [7.14, 6.004, 18.38], [2.115, 1.24, 16.513], [8.963, 10.046, 20.893], [8.931, 8.766, 17.343], [7.222, 4.753, 22.861], [5.473, 4.797, 20.898], [5.475, 0.796, 22.479], [7.004, 10.104, 14.507], [5.56, 4.861, 18.82], [3.63, 8.854, 19.21], [3.724, 1.941, 22.905], [0.225, 3.382, 21.379], [8.684, 0.973, 14.888], [2.162, 4.864, 18.791], [1.972, 4.793, 20.897], [8.914, 3.383, 17.335], [3.726, 8.631, 21.376], [1.975, 2.266, 21.088], [5.474, 7.518, 21.094], [1.971, 10.042, 20.892], [3.536, 7.684, 17.316], [8.862, 4.818, 18.734], [0.222, 10.001, 22.845], [0.225, 7.193, 22.905], [5.339, 8.598, 17.294], [7.354, 7.53, 15.338], [0.225, 8.63, 21.375], [8.535, 0.816, 16.902], [7.224, 3.387, 21.382], [8.883, 10.198, 18.722], [7.226, 7.195, 22.908], [3.725, 3.382, 21.379], [0.279, 3.932, 19.162], [7.147, 2.231, 17.566], [0.226, 1.942, 22.904], [8.973, 6.047, 22.482], [5.476, 2.269, 21.093], [7.174, 8.886, 19.237], [4.293, 2.825, 13.313], [5.475, 6.046, 22.483], [8.974, 2.27, 21.091], [0.223, 4.751, 22.85], [4.057, 6.04, 18.346], [3.804, 2.315, 17.261], [3.777, 3.618, 19.275], [1.974, 7.516, 21.09], [2.129, 3.602, 17.275], [7.224, 8.636, 21.379], [0.777, 8.694, 14.032], [6.597, 6.131, 13.996], [5.547, 0.804, 15.012], [5.801, 10.466, 11.443], [0.322, 2.521, 17.313], [7.202, 7.753, 17.423], [8.427, 2.428, 13.454], [3.604, 0.886, 18.736], [7.903, 7.944, 12.937], [2.035, 2.552, 13.922], [9.599, 5.646, 15.444], [0.204, 7.366, 15.368], [2.316, 7.597, 13.139], [5.523, 0.882, 17.082], [3.68, 6.974, 15.382], [0.028, 1.657, 15.317], [1.795, 8.401, 11.213]]}, "structure_after_r2SCAN": {"cell_angstrom": [10.5, 10.5, 28.0], "elements": "O Si O O O O O O O O O O O Si Si Si O O Si Si O O O O Si Si O Si Si O Si O Si O O O O Si O Si Si O O O Si O O O O O Si O O O O O O O Si O Si O Si O O Si Si Si Si O O O Hf O O Hf Hf O O O O O O O O O O O O Hf O O O Hf O Hf O O O O O O Hf O Hf O O Hf Hf Hf O O Hf O O O Hf Hf O O O O Hf O Hf Hf O Hf O Hf O Hf O O Hf Hf O O O Hf O O O Hf Sc Mg Mg Mg Sc Mg O O O O Mg O O O O O Mg", "tags": "01100111000100001100110111110001100100111000001010010110000111100011001111121122222111212221111211212221112211212222112211212122112221122211121211111111111111111", "positions_angstrom": [[9.02, 7.674, 5.974], [1.635, 1.228, 14.752], [3.355, 7.026, 10.545], [6.569, 7.898, 8.584], [5.704, 0.952, 7.625], [4.227, 2.298, 15.058], [8.026, 4.89, 14.429], [2.68, 1.897, 9.314], [7.184, 9.766, 6.036], [5.627, 4.313, 5.408], [6.888, 3.154, 7.292], [0.714, 4.233, 12.27], [9.786, 10.264, 5.933], [10.114, 6.482, 6.312], [3.222, 9.884, 6.254], [6.782, 3.162, 5.664], [0.463, 4.274, 14.957], [4.755, 6.488, 12.832], [4.653, 4.762, 6.673], [9.652, 3.538, 5.948], [5.756, 6.198, 10.375], [1.088, 6.167, 10.453], [3.261, 10.345, 7.806], [5.209, 2.723, 9.655], [7.455, 3.463, 13.924], [2.458, 6.077, 9.56], [1.997, 9.919, 10.092], [1.417, 4.049, 13.721], [9.175, 4.836, 8.57], [6.327, 1.685, 5.174], [5.993, 0.391, 6.101], [7.142, 10.152, 10.076], [4.821, 7.191, 11.275], [0.166, 2.249, 5.807], [3.303, 5.57, 6.249], [9.425, 6.09, 11.93], [5.41, 5.811, 7.639], [2.508, 6.942, 6.666], [5.106, 8.696, 11.519], [7.88, 8.754, 14.218], [7.692, 8.915, 9.272], [2.224, 7.022, 8.258], [3.272, 8.268, 6.173], [9.987, 6.098, 7.904], [8.67, 9.215, 6.464], [1.891, 0.118, 5.632], [8.564, 7.896, 10.229], [4.352, 3.371, 7.51], [9.345, 9.527, 14.288], [10.084, 5.055, 5.501], [0.534, 0.724, 6.336], [9.815, 4.338, 9.976], [1.067, 7.062, 5.954], [5.186, 1.19, 12.779], [6.054, 3.991, 13.244], [8.748, 9.251, 8.086], [8.274, 3.358, 5.092], [9.363, 3.619, 7.531], [5.638, 2.512, 8.098], [3.442, 3.291, 11.45], [9.118, 7.679, 11.69], [7.065, 2.349, 15.122], [0.008, 5.156, 11.172], [4.597, 10.316, 5.534], [0.81, 0.624, 7.965], [6.348, 6.304, 8.839], [3.562, 3.11, 9.87], [3.321, 6.552, 13.737], [2.168, 0.381, 8.855], [7.698, 5.417, 8.834], [1.884, 10.362, 14.006], [3.014, 4.599, 9.321], [0.191, 7.833, 17.078], [0.222, 1.038, 18.268], [7.193, 0.954, 18.786], [1.985, 0.884, 22.186], [1.905, 10.364, 18.432], [9.661, 6.114, 17.193], [3.734, 7.283, 22.617], [3.734, 10.09, 22.558], [7.233, 10.092, 22.566], [7.236, 2.033, 22.616], [3.735, 4.841, 22.563], [5.536, 3.63, 17.034], [7.236, 3.622, 18.997], [1.724, 6.705, 17.804], [8.974, 4.887, 20.61], [1.928, 9.086, 16.828], [8.983, 7.608, 20.802], [8.984, 0.886, 22.188], [5.483, 10.135, 20.604], [10.475, 8.488, 12.004], [2.813, 4.966, 13.721], [5.458, 10.154, 18.452], [0.243, 8.997, 18.943], [1.985, 6.135, 22.19], [7.158, 6.063, 18.107], [2.146, 1.268, 16.319], [8.973, 10.136, 20.604], [8.942, 8.828, 17.07], [7.232, 4.843, 22.571], [5.483, 4.887, 20.609], [5.486, 0.886, 22.189], [7.005, 10.125, 14.276], [5.582, 4.934, 18.535], [3.625, 8.934, 18.938], [3.734, 2.031, 22.616], [0.235, 3.472, 21.09], [8.688, 0.986, 14.615], [2.186, 4.936, 18.516], [1.982, 4.883, 20.607], [8.921, 3.45, 17.04], [3.736, 8.721, 21.087], [1.985, 2.356, 20.798], [5.485, 7.608, 20.804], [1.982, 10.132, 20.603], [3.535, 7.766, 17.118], [8.873, 4.861, 18.461], [0.232, 10.09, 22.555], [0.235, 7.283, 22.616], [5.342, 8.678, 17.038], [7.336, 7.556, 15.149], [0.235, 8.72, 21.086], [8.521, 0.865, 16.627], [7.234, 3.476, 21.093], [8.904, 10.282, 18.428], [7.236, 7.284, 22.618], [3.735, 3.472, 21.09], [0.295, 3.996, 18.874], [7.161, 2.296, 17.285], [0.236, 2.032, 22.615], [8.983, 6.137, 22.193], [5.487, 2.358, 20.804], [7.186, 8.954, 18.959], [4.342, 2.877, 13.139], [5.486, 6.136, 22.194], [8.985, 2.36, 20.802], [0.233, 4.841, 22.561], [4.058, 6.099, 18.104], [3.83, 2.394, 17.039], [3.803, 3.678, 18.993], [1.984, 7.606, 20.8], [2.174, 3.677, 17.006], [7.234, 8.725, 21.09], [0.793, 8.71, 13.86], [6.657, 6.162, 13.765], [5.544, 0.821, 14.794], [5.799, 10.442, 11.37], [0.35, 2.655, 16.962], [7.201, 7.823, 17.187], [8.479, 2.445, 13.189], [3.624, 0.952, 18.497], [7.89, 7.936, 12.773], [2.068, 2.519, 13.768], [9.644, 5.626, 15.238], [0.224, 7.338, 15.132], [2.305, 7.562, 13.003], [5.536, 0.953, 16.835], [3.677, 6.992, 15.239], [0.061, 1.553, 15.064], [1.804, 8.36, 11.107]]}, "run_times": ["melt and quench of 2 cells with the learned potential PET-MAD, 64 runs (161 atoms): 1,972 to 5,791 s each on 4 vCPUs (AMD EPYC, Intel Xeon).", "r²SCAN relaxation, 128 runs (161 atoms): 85 to 767 s each on 16 vCPUs (AMD EPYC, Intel Xeon).", "HSE06 single point, 4 runs (161 atoms): 411 to 1,130 s each on 16 vCPUs (AMD EPYC, Intel Xeon)."]}